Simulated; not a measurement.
{"formula": "C6H5O3N", "space_group": "P2_1", "property": "effective masses", "method": {"name": "r²SCAN+rVV10 without spin–orbit coupling or phonons, as the bare bands' conductivity masses, averaged over each edge's carriers at 300 K", "program": "The DFT code and BoltzTraP2 26.3.1"}, "notes": ["A carrier's mass is the harmonic mean over directions.", "The distance to the next band is the least at one k-point, among the states within 0.1 eV of the edge.", "Values are capped at 50 mₑ. A heavier mass is only rough, and the interpolation's noise can make it far too light.", "Coordinates of k are in the reciprocal axes of the conventional cell.", "The remaining notes are on the crystal's structure and ground state.", "In a crystal of molecules, the gap in r²SCAN+rVV10 was typically 35 to 45% narrower than by G₀W₀ in our tests."], "caution": "The crystal's structure or ground state is in some doubt; see the notes after the results.", "values": {"electron_mass_mₑ": 3.4, "electron_masses_by_direction_mₑ": {"along b": 1.6, "along a": 6.0, "normal to the ab plane": 10}, "electron_density_of_states_mass_mₑ": 3.3, "effective_density_of_conduction_states_at_300_K_per_cm3": 1.5e+20, "conduction_bottom_at": "zone-boundary point k = (0.5, 0, 0)", "distance_to_the_next_conduction_band_eV": 0.06, "hole_mass_mₑ": 4.5, "hole_masses_by_direction_mₑ": {"along a": 2.1, "along b": 5.8, "normal to the ab plane": "over 50"}, "hole_density_of_states_mass_mₑ": 5.1, "effective_density_of_valence_states_at_300_K_per_cm3": 2.9e+20, "valence_top_at": "zone-boundary point k = (0, 0, 0.5)", "distance_to_the_next_valence_band_eV": 0.01}, "structure": {"cell": {"a": 3.641, "b": 6.818, "c": 11.091, "beta": 96.51}, "sites": [["C", "2a", -0.0051, 0, 0.149], ["C", "2a", 0.1834, 0.3346, 0.7902], ["C", "2a", 0.2548, 0.3454, 0.6688], ["C", "2a", 0.4157, 0.0113, 0.8063], ["C", "2a", 0.4137, 0.1827, 0.6175], ["C", "2a", 0.4925, 0.0166, 0.6865], ["H", "2a", 0.0508, 0.5947, 0.6655], ["H", "2a", 0.1921, 0.1532, 0.9405], ["H", "2a", 0.3831, 0.3892, 0.3501], ["H", "2a", 0.4705, 0.8864, 0.8652], ["H", "2a", 0.4737, 0.1877, 0.5241], ["O", "2a", 0.0454, 0.9789, 0.0407], ["O", "2a", 0.0841, 0.1463, 0.2169], ["O", "2a", 0.1675, 0.5059, 0.6041], ["N", "2a", 0.2668, 0.1687, 0.8528]], "relaxed_in": "r²SCAN+rVV10", "starting_structure": "a measured one from the Crystallography Open Database"}, "ground_state": {"method": "r²SCAN+rVV10", "program": "dft", "energy_above_hull_meV_per_atom": 210, "magnetic_order": "none"}, "notes_on_the_results": {"notes": ["Holes, whose edge lies at the zone-boundary point k = (0, 0, 0.5): 2.06 mₑ along a, 5.75 along b and 110 normal to the ab plane, with a harmonic mean of 4.49. Their density-of-states mass, with all bands and valleys, is 5.08 mₑ. At the edge's own wavevector, the next band lies 0.12 eV lower. Among the states within 0.1 eV of the edge, that vertical distance falls to about 0.01 eV.", "The remaining notes are on the crystal's structure and ground state.", "Its volume ends 5% smaller than in the measured structure from which it began. The calculation leaves out thermal and zero-point expansion.", "Another structure of this formula, in space group P-1, made of separate C₆H₅O₃N molecules whose atoms are bonded differently, lies 35 meV per atom below the crystal."], "on_the_method": {"known_error": "We have no test on crystals of molecules or on bands as narrow as its electrons' and holes', whose masses depend strongly on the functional, and whose real carriers often hop as small polarons."}}, "run_times": {"this_property": ["r²SCAN+rVV10 single point with band energies, 5 runs (30 atoms, 36 k-points): from 9 s (bands at 22 k-points) to 23 s (bands at 320 k-points) on 16 vCPUs (AMD EPYC), summing to 84 s.", "BoltzTraP2, band interpolation and Boltzmann transport (30 atoms, 5 bands, 330 irreducible k-points): 4 s on 4 vCPUs (AMD EPYC).", "Together these used 23 vCPU-minutes."]}}